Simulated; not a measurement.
{"formula": "ScRhCuAu", "space_group": "Pmmm", "property": "plasma frequency and Fermi velocity", "method": {"name": "r²SCAN", "program": "The DFT code and BoltzTraP2 26.3.1", "known_error": "In our tests on 28 metals, its plasma frequencies missed the measured ones by 13% in the median and were mostly too high, most of all in the magnets Fe and FeSn, at 1.7 and 2.6 times the measured."}, "notes": ["BoltzTraP2 interpolated the bands from 510 irreducible k-points. The sums over the Fermi surface are at 300 K, without spin–orbit coupling. The plasma frequency is Drude's, unscreened. All electrons are taken to have one mean free path λ, which isn't calculated. Correlations that make electrons heavier are left out."], "values": {"plasma_frequency_eV": 3.28, "rms_fermi_velocity_1e5_m_per_s": 7.17, "resistivity_times_mean_free_path_1e-16_ohm_m2": 34.2, "lowest_plasma_frequency_eV": 3.18, "highest_plasma_frequency_eV": 3.36, "resistivity_times_mean_free_path_along_best_axis_1e-16_ohm_m2": 33.3, "resistivity_times_mean_free_path_along_worst_axis_1e-16_ohm_m2": 35.2}, "structure": {"cell": {"a": 3.742, "b": 3.855, "c": 4.219}, "sites": [["Sc", "1a", 0, 0, 0], ["Rh", "1f", 0.5, 0.5, 0], ["Cu", "1g", 0, 0.5, 0.5], ["Au", "1d", 0.5, 0, 0.5]], "relaxed_in": "r²SCAN", "starting_structure": "a calculated one from the Alexandria database"}, "ground_state": {"method": "r²SCAN", "program": "dft", "energy_above_hull_meV_per_atom": 0, "magnetic_order": "none"}, "notes_on_the_results": {"notes": ["The plasma frequency is 3.36 eV along b, 3.28 along a and 3.18 along c, with a root mean square of 3.28. On their own k-mesh, these sums have 0.12 states per eV and atom at the Fermi level.", "The resistivity times λ is 33.3 × 10⁻¹⁶ Ω m² along b, 34.2 along a and 35.2 along c, with a harmonic mean of 34.2."]}, "run_times": {"this_property": ["r²SCAN single point with band energies, 3 runs (4 atoms, 720 k-points): from 13 s (bands at 205 k-points) to 17 s (bands at 320 k-points) on 4 vCPUs (AMD EPYC), summing to 47 s.", "BoltzTraP2, band interpolation and Boltzmann transport, 2 runs (4 atoms, 3 bands): 9 s (205 irreducible k-points) and 9 s (510 irreducible k-points) on 4 vCPUs (AMD EPYC).", "Together these used 4.3 vCPU-minutes."]}}